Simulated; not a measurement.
{"formula": "K2Ag2ZrSe4", "space_group": "C222", "property": "relaxed structure and formation energy", "method": {"name": "r²SCAN+rVV10", "program": "dft"}, "notes": ["A learned potential took the relaxation's first steps, and DFT finished it. No distortion of lower symmetry was looked for, except any that an order of spins or orbitals brings, so the crystal may be unstable against one.", "The hull is built from a list of measured and predicted phases of these elements, in the same method. Most of those were relaxed by a learned potential and then loosely by DFT, which in a few left the potential's cell as it was.", "In our tests the cohesive energies of 22 transition metals missed by 0.4 eV per atom on average, and a compound carries its elements' errors in proportion.", "A label such as Ag1 counts that element's sites, in the structure's order.", "The formation energy is relative to bcc K, fcc Ag, ω-Zr (lower in r²SCAN+rVV10 than its usual form) and trigonal Se.", "Our list of phases has no other structure of this formula, so none was compared.", "r²SCAN+rVV10 puts Cu's and Ag's filled d levels too high, so such a compound's gap is typically 0.6 to 1.1 eV too narrow, and can close."], "values": {"formation_energy_eV_per_atom": -1.093, "energy_above_hull_meV_per_atom": 27, "cohesive_energy_eV_per_atom": 3.87, "band_gap_eV": 1.93, "gap_is_direct": false, "least_direct_gap_eV": 2.18, "density_g_per_cm3": 4.57, "volume_Å3_per_atom": 28.29, "magnetic_order": "none", "dimensions_of_bonding": 3, "is_polar": false, "nearest_neighbours_Å": {"Zr–Se": 2.55, "Ag–Se": 2.66, "K–Se": 3.51}, "neighbours": {"K": "8 Se at 3.51 to 3.66 Å [KSe₈ cube]", "Ag1": "4 Se at 2.66 Å and 2 Zr at 3.07 Å [AgSe₄ tetrahedron, angles 105 to 115°]", "Ag2": "4 Se at 2.66 Å and 2 Zr at 3.06 Å [AgSe₄ tetrahedron, angles 105 to 114°]", "Zr": "4 Se at 2.55 Å and 4 Ag (2 at 3.06 and 2 at 3.07 Å) [ZrSe₄ tetrahedron]", "Se": "1 Zr at 2.55 Å, 2 Ag at 2.66 Å and 4 K at 3.51 to 3.66 Å"}, "lowest_mixture_of_other_formulas": [{"formula": "KAgZrSe3", "space_group": "P2_1/m", "share_of_atoms": 0.444, "formation_energy_eV_per_atom": -1.265, "structure_is_from": "Alexandria"}, {"formula": "K2Ag4Se3", "space_group": "C2/m", "share_of_atoms": 0.333, "formation_energy_eV_per_atom": -0.612, "structure_is_from": "the Materials Project"}, {"formula": "K2ZrSe3", "space_group": "C2/m", "share_of_atoms": 0.222, "formation_energy_eV_per_atom": -1.59, "structure_is_by_analogy": true}], "energy_above_that_mixture_meV_per_atom": 27}, "structure": {"cell": {"a": 6.131, "b": 13.587, "c": 6.113}, "sites": [["K", "4k", 0.25, 0.25, 0.2605], ["Ag", "2a", 0, 0, 0], ["Ag", "2c", 0.5, 0, 0.5], ["Zr", "2b", 0, 0.5, 0], ["Se", "8l", 0.235, 0.3864, 0.7652]], "relaxed_in": "r²SCAN+rVV10", "before_relaxation": {"source": "a calculated one from the Open Quantum Materials Database", "space_group": "C222", "cell": {"a": 6.243, "b": 13.818, "c": 6.23}, "sites": [["K", "4k", 0.25, 0.25, 0.2523], ["Ag", "2a", 0, 0, 0], ["Ag", "2c", 0.5, 0, 0.5], ["Zr", "2b", 0, 0.5, 0], ["Se", "8l", 0.2326, 0.3877, 0.7671]]}}, "notes_on_the_results": {"notes": ["Through its 4 Se, each Ag shares edges with 2 Zr, and corners with 4 Ag (Ag–Se–Ag 109°). Through its 4 Se, Zr shares edges with 4 Ag. That count leaves out K.", "The relaxed crystal is itself among the listed phases, one from OQMD.", "No moments survive from a start with parallel spins.", "The band gap is indirect, from the zone-boundary point k = (0, 0, 0.5) to Γ. The least direct gap lies at the zone-boundary point k = (0, 0, 0.5). Here k is in the reciprocal axes of the conventional cell."], "on_the_method": {"known_error": "On compounds with a large volume per atom in our tests, it missed measured formation enthalpies by 0.06 eV per atom and volumes by 1.7% on average. Its competing phases and elements may have used any of our builds. Put on one zero, their energies agreed within 0.13 meV per atom in nine of ten, but about one magnetic run in fifty ended in another state."}}, "run_times": {"relaxation_and_ground_state": ["The learned potential PET-MAD, first guess at the structure, which DFT may not use (9 atoms): 13 s on 4 vCPUs (AMD EPYC).", "r²SCAN+rVV10 single point, 2 runs (9 atoms): 23 s (36 k-points, spin-polarised) and 27 s (144 k-points) on 4 vCPUs (Intel Xeon).", "r²SCAN+rVV10 relaxation (9 atoms, 36 k-points, 6 steps): 28 s on 4 vCPUs (Intel Xeon).", "r²SCAN+rVV10 single point with band energies (9 atoms, 36 k-points, bands at 64 k-points): 8 s on 16 vCPUs (AMD EPYC).", "r²SCAN+rVV10 single point with band energies, 2 runs (9 atoms, 36 k-points): 15 s (bands at 16 k-points) and 19 s (bands at 7 k-points) on 4 vCPUs (Intel Xeon).", "Together these used 10 vCPU-minutes."]}}